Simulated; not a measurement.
{"formula": "RbZr2(PO4)3", "space_group": "R-3c", "property": "point defect", "of": {"defect": "Nb on Zr's site"}, "method": {"name": "HSE06 supercell at one k-point, with the atoms held where r²SCAN left them after a search in PBEsol, and corrected for its size", "program": "VASP 6.6.1, with our DFT code for the band gap and the permittivities, and pydefect 0.10.1 for the correction"}, "notes": ["Charges from +1 to −3 were calculated, in a supercell of 108 atoms whose images lie 9.6 Å apart. There, at one mean-value k-point, away from Γ, VASP relaxed 20 defect structures with PBEsol, and then, with r²SCAN, the best at each charge that the defect held. A relaxation stops, often at its first step in the second functional, once it is predicted to gain under 4 meV more in the first or 8 meV in the second, and that gain is counted. One that runs out of steps may have up to 50 meV left. The size correction (after Kumagai and Oba) uses a static permittivity of 9.5 to 9.7 by axis.", "VASP then ran HSE06 on five of the defect's structures and on the perfect cell, with the atoms held. Those are the states that were stable in r²SCAN or might become so, with any other spin that lay lowest in PBEsol but that neither of the two could hold, and the hybrid hasn't tested any other charge. The valence-band top is the perfect cell's highest level, moved by r²SCAN's step from its k-point to the true top, and the gap of 6.3 eV is HSE06's by our DFT code.", "Where Nb has a partly filled d or f shell, its levels are less sure, since its structures and spins come from semilocal functionals, and a hybrid too can misplace such a shell.", "Each charge's spin was chosen at a k-point that splits degenerate levels, and in PBEsol unless another came close there, so a higher one may be the true one. Only the nearest neighbours are listed, so longer bonds may be left out.", "The remaining notes are on the crystal's structure and ground state.", "The gap in r²SCAN is typically 20 to 30% too narrow, by our tests."], "caution": "Some of these results are doubtful; see the notes after them.", "values": {"host_band_gap_eV": 6.33, "stable_charges": [1, 0, -1], "further_charges_may_be_stable": true, "transition_levels": [{"charges": "+1/0", "above_valence_band_eV": 3.5, "below_conduction_band_eV": 2.83}, {"charges": "0/-1", "above_valence_band_eV": 4.75, "below_conduction_band_eV": 1.58}]}, "structure": {"cell": {"a": 8.707, "c": 24.529}, "sites": [["Rb", "6b", 0, 0, 0], ["Zr", "12c", 0, 0, 0.1511], ["P", "18e", 0.2848, 0, 0.25], ["O", "36f", 0.0262, 0.2017, 0.9004], ["O", "36f", 0.0548, 0.2143, 0.2009]], "relaxed_in": "r²SCAN", "starting_structure": "a calculated one from the Materials Cloud three-dimensional crystals database, as copied in the data set Massive Atomic Diversity"}, "ground_state": {"method": "r²SCAN", "program": "our DFT code", "energy_above_hull_meV_per_atom": 0, "magnetic_order": "none"}, "notes_on_the_results": {"notes": ["As the Fermi level rises through the gap, the defect's charge goes from +1 to 0, then −1. (+1/0) lies 3.50 eV above the valence-band top and 2.83 eV below the conduction-band bottom. (0/−1) lies 4.75 eV above the valence-band top and 1.58 eV below the conduction-band bottom.", "Counting from the valence-band top, the study from r²SCAN's energies, in the same gap, has (+1/0) at 3.79 eV; (0/−1) at 4.88 eV; (−1/−2) at 6.21 eV.", "At a charge of +1, it has 6 O at 2.00 Å, where Zr had 6 O at 2.08 Å. At a charge of 0, with one unpaired electron and 92% of the atoms' spin on one Nb, it has 6 O at 2.03 to 2.10 Å, where Zr had 6 O at 2.08 Å. At a charge of −1, with two unpaired electrons and 96% of the atoms' spin on one Nb, it has 6 O at 2.12 to 2.17 Å, where Zr had 6 O at 2.08 Å.", "At a charge of −3 the run of a structure that isn't among the stable ones in r²SCAN didn't finish soundly, and is left out.", "HSE06 often makes so wide a gap too narrow, by a few tenths of an eV or, in the widest, by over 2 eV, so levels may lie further from one edge or both than is given, and one just inside the true gap may be missed."], "on_the_method": {"known_error": "Twenty donors' levels were 0.13 eV from measured ones on average, but the eight deeper than 0.1 eV were 0.3 off and the worst 1.2."}}, "run_times": {"this_property": ["Our DFT code, r²SCAN single point (36 atoms, 25 k-points): 17 s on 4 vCPUs (Intel Xeon).", "Our DFT code, HSE06 single point with band energies (36 atoms, 16 k-points, bands at 2 k-points): 89 s on 16 vCPUs (AMD EPYC).", "Our DFT code, r²SCAN single point with band energies (36 atoms, 50 k-points, bands at 4 k-points): 13 s on 16 vCPUs (Intel Xeon).", "Our DFT code, r²SCAN DFPT Γ-point phonons, permittivity and Born charges with their ground state (36 atoms, 25 k-points, further k-points of its own for the field's response): 81 s on 16 vCPUs (AMD EPYC).", "pydefect, finite-size charge corrections, 25 runs: 2 to 4 s each on 4 vCPUs, summing to 71 s.", "Its runs, timed or not, include those on the perfect crystal, and the semilocal search for the defect's structures."]}}